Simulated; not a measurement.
{"formula": "InN", "space_group": "P6_3mc", "property": "Seebeck coefficient against doping and temperature", "of": {"carriers": "electrons"}, "method": {"name": "Boltzmann equation at a constant relaxation time, on r²SCAN's bands with spin–orbit coupling", "program": "The DFT code and BoltzTraP2 26.3.1", "known_error": "In our tests on six undoped semimetals at 300 K, it had the wrong sign in four, and missed the measured coefficients by 9 to 177 μV/K. In our tests on 18 doped crystals with gaps under 1 eV in r²SCAN, it missed 76 measured coefficients by 24 μV/K in the median, and nine in ten by under 100."}, "notes": ["BoltzTraP2 interpolated the bands from 89 k-points that symmetry leaves distinct, and misses further points near the edges by about 2 meV.", "The undoped values hang on the gap, and the coefficient above all on the assumption that electrons and holes have the same relaxation time.", "Each mass is that of one parabolic band with as many electrons and the same conductivity or Seebeck coefficient. Those are of the electrons alone, and count the undoped crystal's own among them.", "The values without an axis are for grains of all orientations side by side.", "While one sign of carrier conducts, the coefficient depends on how the relaxation time changes with energy, and not on its length. The second set of values has scattering in proportion to the density of states, which in doped crystals missed measurements by more, nearly always falling short, and sometimes had the wrong sign.", "Doping only moves the Fermi level in the static crystal's bands, which is crude at 10²¹ per cm³. Phonon drag and polarons are left out, and whether the crystal can be so doped or so heated isn't calculated."], "caution": "Some of these results are doubtful; see the notes after them.", "values": {"net_doping_per_cm3": [1e+18, 1e+19, 1e+20, 1e+21], "seebeck_coefficient_microvolt_per_K": {"300 K": [-85, -41, null, null], "600 K": [-92, -79, null, null], "900 K": [-85, -92, null, null]}, "seebeck_coefficient_with_scattering_by_density_of_states_microvolt_per_K": {"300 K": [-11, -2, null, null], "600 K": [-19, -5, null, null], "900 K": [-19, -12, null, null]}, "seebeck_coefficient_by_axis_microvolt_per_K": {"a": {"300 K": [-83, -40, null, null], "600 K": [-90, -78, null, null], "900 K": [-83, -91, null, null]}, "c": {"300 K": [-88, -41, null, null], "600 K": [-97, -80, null, null], "900 K": [-89, -95, null, null]}}, "conductivity_over_relaxation_time_1e18_per_ohm_m_s": {"300 K": [0.63, 3.0, null, null], "600 K": [1.3, 2.9, null, null], "900 K": [2.6, 3.5, null, null]}, "conductivity_over_relaxation_time_by_axis_1e18_per_ohm_m_s": {"a": {"300 K": [0.63, 3.0, null, null], "600 K": [1.3, 2.9, null, null], "900 K": [2.6, 3.4, null, null]}, "c": {"300 K": [0.62, 3.1, null, null], "600 K": [1.4, 3.0, null, null], "900 K": [2.7, 3.6, null, null]}}, "undoped_seebeck_coefficient_microvolt_per_K": {"300 K": -102, "600 K": -89, "900 K": -83}, "undoped_seebeck_coefficient_with_scattering_by_density_of_states_microvolt_per_K": {"300 K": -40, "600 K": -22, "900 K": -20}, "undoped_seebeck_coefficient_by_axis_microvolt_per_K": {"a": {"300 K": -100, "600 K": -87, "900 K": -81}, "c": {"300 K": -106, "600 K": -94, "900 K": -87}}, "undoped_conductivity_over_relaxation_time_1e18_per_ohm_m_s": {"300 K": 0.33, "600 K": 1.2, "900 K": 2.6}, "undoped_conductivity_over_relaxation_time_by_axis_1e18_per_ohm_m_s": {"a": {"300 K": 0.33, "600 K": 1.2, "900 K": 2.5}, "c": {"300 K": 0.32, "600 K": 1.3, "900 K": 2.6}}, "undoped_carriers_of_each_sign_per_cm3": {"300 K": 4.3e+17, "600 K": 3e+18, "900 K": 8.8e+18}, "fermi_level_above_the_conduction_band_bottom_eV": {"300 K": [0.12, 0.32, null, null], "600 K": [0.18, 0.3, null, null], "900 K": [0.26, 0.32, null, null]}, "conductivity_mass_in_electron_masses": {"300 K": [0.048, 0.094, null, null], "600 K": [0.074, 0.099, null, null], "900 K": [0.1, 0.11, null, null]}, "seebeck_mass_in_electron_masses": {"300 K": [0.032, 0.063, null, null], "600 K": [0.049, 0.066, null, null], "900 K": [0.068, 0.075, null, null]}, "highest_power_factor_over_relaxation_time_1e10_W_per_m_K2_s": {"300 K": 0.5, "600 K": 1.9, "900 K": 3.9}, "doping_at_that_power_factor_per_cm3": {"300 K": 6e+18, "600 K": 2e+19, "900 K": 4e+19}, "seebeck_coefficient_at_that_power_factor_microvolt_per_K": {"300 K": -50, "600 K": -62, "900 K": -74}, "with_a_coefficient_of_at_least_100_microvolt_per_K": {"highest_power_factor_over_relaxation_time_1e10_W_per_m_K2_s": {"300 K": 0.39}, "doping_at_that_power_factor_per_cm3": {"300 K": 3e+17}, "seebeck_coefficient_at_that_power_factor_microvolt_per_K": {"300 K": -100}}, "gap_of_these_bands_eV": 0.07}, "structure": {"cell": {"a": 3.548, "c": 5.722}, "sites": [["In", "2b", "1/3", "2/3", 0], ["N", "2b", "1/3", "2/3", 0.3794]], "relaxed_in": "r²SCAN", "starting_structure": "a measured one from the Crystallography Open Database"}, "ground_state": {"method": "r²SCAN", "program": "dft", "energy_above_hull_meV_per_atom": 0, "magnetic_order": "none"}, "notes_on_the_results": {"notes": ["The undoped crystal's own electrons and holes change the coefficient by 10 μV/K or more up to 10¹⁸ per cm³ at 600 K and up to 10¹⁹ at 900 K, and the second set's often at heavier doping and lower temperature too. Those values hang on the gap, and on giving electrons and holes the same relaxation time. r²SCAN usually makes a gap too narrow. HSE06 gives these bands a gap of 0.68 eV.", "The bands have a gap of 0.07 eV, against a gap of 0.07 eV without spin–orbit coupling. A narrow gap or an overlap can change much with the method, and these results with it.", "Within 0.3 eV of their bottom, the conduction bands have minima at Γ (one valley).", "A null Seebeck coefficient at one doping is where the Fermi level would lie over 0.5 eV beyond the gap, which wasn't calculated.", "The highest power factor is sought among the dopings of 10¹⁷ to 10²¹ per cm³ that give the coefficient the carriers' own sign, and leave the Fermi level within 0.5 eV of the gap. At 900 K it is still rising at one of those limits. At 300, 600 and 900 K its coefficient is under 100 μV/K in size, so the carriers' own conduction of heat would leave a poor thermoelectric.", "The remaining notes are on the crystal's structure and ground state.", "In r²SCAN, a gap as narrow as this crystal's is often half the real one, or less."]}, "run_times": {"this_property": ["r²SCAN+SOC single point with band energies, 4 runs (4 atoms, 1,008 k-points): from 24 s (bands at 3 k-points) to 44 s (bands at 39 k-points) on 4 vCPUs, summing to 2.2 min.", "BoltzTraP2, band interpolation and Boltzmann transport (4 atoms, 12 bands, 89 irreducible k-points): 55 s on 4 vCPUs (AMD EPYC).", "BoltzTraP2, band interpolation and search for valleys (4 atoms, 12 bands, 89 irreducible k-points): 43 s on 4 vCPUs (AMD EPYC).", "Together these used 16 vCPU-minutes."]}}